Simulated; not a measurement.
{"material": "amorphous Lu₂O₃ on Ga₂AsSb", "family": "amorphous insulators on silicon, germanium and other cubic channels", "design": {"channel": "Ga2AsSb", "host": "Lu", "guest": null, "share": 0.5, "nitrogen": 0}, "what": "one periodic stack of amorphous Lu₂O₃ and Ga₂AsSb(001), with two interfaces", "formula": "Ga48Lu56As20O96Sb20", "method": "A stack is periodic, with two abrupt interfaces on Ga₂AsSb(001), and has no native oxide, interlayer, hydrogen or fixed charge. Both of the channel's faces end in Ga. The insulator has just enough extra anions to take the electrons of the faces' cut bonds. The channel is an unstrained, ordered cell of eight atoms, and not a random alloy. The insulator was melted and quenched between the faces by the learned potential PET-MAD, with every mass set to 25 u, under restraints that keep the channel whole, its back bonds free of anions, the anions apart and the film unpolarised. Then r²SCAN relaxed it for up to about eight steps at one k-point, with the channel's inner planes held, and lined up the two sides by the potentials at their atoms. The insulator's edges are medians over 6 cells of the glass alone, which PET-MAD quenched and r²SCAN relaxed. They are from PBE0 with 1/ε∞ of exact exchange, in one snapshot of PET-MAD's zero-point and 300 K vibrations. The channel's edges are HSE06's at r²SCAN's lattice, with the valence edge raised as spin–orbit coupling raises r²SCAN's. The code is our DFT code, but for the channel's lattice and spin–orbit shift and the glass's ε∞, which are VASP's.", "check_against_measurements": {"summary": "This method failed its check, against internal photoemission from one group on 12 channels and photoemission from seven groups on silicon. Between channels, a change in the insulator's conduction edge over the channel's valence edge was 0.68 eV off (root mean square), where 0.5 was allowed and predicting no change gives 0.70. A change of insulator was 0.69 eV off for electrons, against 0.64, and 0.87 for holes, against 0.92. Without silica, both were about twice as far off as predicting no change. Against internal photoemission, the conduction edges of insulators other than silica lay 0.5 eV too low on silicon, on average, and 0.5 eV too high on germanium. Barriers for holes were 0.7 eV too high on average, and Al₂O₃'s and HfO₂'s on silicon 0.9 to 2.3 eV too high. Nine of the alloy channels weren't compared, SiGe among them. The channel's gap, which the barrier for electrons subtracts, is unchecked, as are the density, the permittivity and the bonds.", "properties": {}}, "caveats": ["The potential feels no long-range field, and it sets where the ions near the interface end up, and so the interface's dipole. Melting eight pairs again in r²SCAN moved their mean barriers by up to 0.7 eV, and the standard errors leave that out.", "A stack has a gap if r²SCAN gives it over 0.3 eV at its one k-point. The others are averaged in, and the mean is unsound if they are the majority.", "By our own rule, a cell is partly crystallised if its cations' strongest Bragg peak is over half a perfect crystal's. Glassy ones have 0.15 to 0.4 of it, and some lie between.", "The hybrid's gaps of these glasses can miss those of real films by about 2 eV either way. Silica's is 9.9 eV against a measured 8.9 (Afanas'ev and Stesmans, 2000)."], "this_stack": {"electron_barrier_ev": 1.892, "hole_barrier_ev": 3.198, "r2scan_gap_at_one_k_point_ev": 1.335}, "mean_of_all_stacks": {"electron_barrier_ev": 2.14, "hole_barrier_ev": 2.95, "percent_with_a_gap": 90.0}, "partly_crystallised": false, "strongest_bragg_peak_of_the_cations": 0.23, "mean_atom_of_the_channel_faces": {"bonds_to_insulator_anions": 2.0, "bonds_to_insulator_cations": 0.062, "bonds_along_the_face": 0.0, "share_with_under_four_bonds": 0.0}, "largest_force_left_ev_angstrom": 0.137, "quench_ps": 13.8, "structure_from_learned_potential": {"lattice_angstrom": [[11.814, 0.0, 0.0], [0.0, 11.814, 0.0], [0.0, 0.0, 31.719]], "sites_fractional": [["Ga", 0.9826, 0.9552, 0.473], ["Ga", 0.2602, 0.3015, 0.459], ["Ga", 0.031, 0.534, 0.4707], ["Ga", 0.218, 0.7478, 0.4689], ["Ga", 0.5068, 0.0478, 0.4625], ["Ga", 0.7254, 0.2406, 0.4597], ["Ga", 0.4993, 0.4799, 0.462], ["Ga", 0.7383, 0.7905, 0.4664], ["As", 0.1203, 0.3992, 0.4181], ["Sb", 0.3536, 0.1344, 0.4145], ["As", 0.1144, 0.8696, 0.4193], ["Sb", 0.3748, 0.6336, 0.4237], ["As", 0.6281, 0.377, 0.4146], ["Sb", 0.8862, 0.1207, 0.4247], ["As", 0.6142, 0.8945, 0.4184], ["Sb", 0.8622, 0.6297, 0.4266], ["Ga", 0.0089, 0.251, 0.3745], ["Ga", 0.2325, 0.9931, 0.3714], ["Ga", 0.9995, 0.7416, 0.3738], ["Ga", 0.2487, 0.5109, 0.3723], ["Ga", 0.5083, 0.2505, 0.371], ["Ga", 0.7464, 0.0069, 0.3735], ["Ga", 0.5087, 0.7525, 0.3741], ["Ga", 0.7453, 0.5049, 0.3724], ["As", 0.125, 0.125, 0.3259], ["Sb", 0.375, 0.375, 0.3259], ["As", 0.125, 0.625, 0.3259], ["Sb", 0.375, 0.875, 0.3259], ["As", 0.625, 0.125, 0.3259], ["Sb", 0.875, 0.375, 0.3259], ["As", 0.625, 0.625, 0.3259], ["Sb", 0.875, 0.875, 0.3259], ["Ga", 0.0087, 0.0, 0.2793], ["Ga", 0.2413, 0.25, 0.2793], ["Ga", 0.0087, 0.5, 0.2793], ["Ga", 0.2413, 0.75, 0.2793], ["Ga", 0.5087, 0.0, 0.2793], ["Ga", 0.7413, 0.25, 0.2793], ["Ga", 0.5087, 0.5, 0.2793], ["Ga", 0.7413, 0.75, 0.2793], ["As", 0.125, 0.375, 0.2328], ["Sb", 0.375, 0.125, 0.2328], ["As", 0.125, 0.875, 0.2328], ["Sb", 0.375, 0.625, 0.2328], ["As", 0.625, 0.375, 0.2328], ["Sb", 0.875, 0.125, 0.2328], ["As", 0.625, 0.875, 0.2328], ["Sb", 0.875, 0.625, 0.2328], ["Ga", 0.0087, 0.25, 0.1862], ["Ga", 0.2413, 0.0, 0.1862], ["Ga", 0.0087, 0.75, 0.1862], ["Ga", 0.2413, 0.5, 0.1862], ["Ga", 0.5087, 0.25, 0.1862], ["Ga", 0.7413, 0.0, 0.1862], ["Ga", 0.5087, 0.75, 0.1862], ["Ga", 0.7413, 0.5, 0.1862], ["As", 0.125, 0.125, 0.1397], ["Sb", 0.375, 0.375, 0.1397], ["As", 0.125, 0.625, 0.1397], ["Sb", 0.375, 0.875, 0.1397], ["As", 0.625, 0.125, 0.1397], ["Sb", 0.875, 0.375, 0.1397], ["As", 0.625, 0.625, 0.1397], ["Sb", 0.875, 0.875, 0.1397], ["Ga", 0.0134, 0.9974, 0.0905], ["Ga", 0.243, 0.2459, 0.0912], ["Ga", 0.9989, 0.511, 0.0931], ["Ga", 0.2455, 0.7445, 0.0933], ["Ga", 0.4994, 0.0061, 0.0921], ["Ga", 0.7549, 0.2377, 0.0936], ["Ga", 0.515, 0.4933, 0.0939], ["Ga", 0.7453, 0.746, 0.0926], ["As", 0.123, 0.39, 0.0493], ["Sb", 0.3605, 0.1159, 0.0392], ["As", 0.1291, 0.8578, 0.045], ["Sb", 0.3804, 0.615, 0.0451], ["As", 0.6327, 0.3617, 0.052], ["Sb", 0.8929, 0.1299, 0.0401], ["As", 0.626, 0.8774, 0.0516], ["Sb", 0.8636, 0.6191, 0.0389], ["Ga", 0.9901, 0.3129, 0.9984], ["Ga", 0.2616, 0.9439, 0.9927], ["Ga", 0.0264, 0.7216, 0.9967], ["Ga", 0.2192, 0.5148, 0.9981], ["Ga", 0.5266, 0.2347, 0.0052], ["Ga", 0.7246, 0.0141, 0.0063], ["Ga", 0.5027, 0.767, 0.0053], ["Ga", 0.7417, 0.4583, 0.9967], ["O", 0.2294, 0.2513, 0.514], ["O", 0.4553, 0.3363, 0.9705], ["O", 0.0595, 0.3243, 0.9456], ["O", 0.2782, 0.4593, 0.9468], ["O", 0.7909, 0.3862, 0.6848], ["Lu", 0.1194, 0.478, 0.9091], ["Lu", 0.4845, 0.8578, 0.5361], ["O", 0.501, 0.2323, 0.5629], ["O", 0.1369, 0.8218, 0.7855], ["Lu", 0.2872, 0.9302, 0.7913], ["O", 0.4024, 0.3559, 0.4703], ["O", 0.29, 0.6117, 0.8089], ["O", 0.041, 0.4686, 0.7778], ["Lu", 0.1459, 0.777, 0.9061], ["O", 0.2975, 0.1337, 0.9014], ["O", 0.9127, 0.4896, 0.6069], ["Lu", 0.4628, 0.3961, 0.742], ["O", 0.0137, 0.8126, 0.9508], ["Lu", 0.653, 0.6071, 0.7993], ["O", 0.882, 0.2604, 0.7925], ["O", 0.0382, 0.5013, 0.6848], ["O", 0.9635, 0.4334, 0.8714], ["O", 0.2187, 0.7954, 0.6055], ["Lu", 0.9028, 0.3058, 0.9098], ["O", 0.2114, 0.3788, 0.8643], ["Lu", 0.4097, 0.7266, 0.8346], ["O", 0.5781, 0.7271, 0.858], ["Lu", 0.1084, 0.9218, 0.5859], ["Lu", 0.6595, 0.1672, 0.5505], ["Lu", 0.7726, 0.3471, 0.7525], ["Lu", 0.0386, 0.3208, 0.8176], ["O", 0.4192, 0.0188, 0.5109], ["Lu", 0.8518, 0.8006, 0.65], ["O", 0.2956, 0.3829, 0.7742], ["O", 0.9481, 0.7964, 0.5856], ["Lu", 0.5761, 0.8072, 0.7255], ["Lu", 0.8699, 0.8598, 0.9146], ["O", 0.7193, 0.5296, 0.8555], ["O", 0.8529, 0.3662, 0.9734], ["O", 0.7645, 0.2824, 0.5132], ["O", 0.0141, 0.7489, 0.6795], ["O", 0.5451, 0.9603, 0.8944], ["O", 0.8313, 0.7915, 0.8494], ["O", 0.3001, 0.8037, 0.5135], ["O", 0.5719, 0.1151, 0.6382], ["Lu", 0.5646, 0.1637, 0.7749], ["O", 0.2763, 0.4948, 0.531], ["O", 0.3195, 0.7078, 0.8951], ["O", 0.4859, 0.9072, 0.6804], ["Lu", 0.4101, 0.4526, 0.6403], ["O", 0.7656, 0.5271, 0.7551], ["Lu", 0.9238, 0.6024, 0.7266], ["O", 0.7722, 0.2473, 0.6021], ["Lu", 0.1601, 0.4134, 0.7272], ["O", 0.3244, 0.6023, 0.627], ["O", 0.4572, 0.9191, 0.5983], ["O", 0.6987, 0.7742, 0.6065], ["Lu", 0.1159, 0.6318, 0.7985], ["O", 0.4108, 0.7948, 0.7683], ["Lu", 0.3478, 0.644, 0.7366], ["Lu", 0.3894, 0.7776, 0.6359], ["O", 0.4529, 0.7062, 0.57], ["O", 0.6212, 0.1368, 0.4817], ["Lu", 0.3501, 0.4531, 0.8312], ["Lu", 0.4218, 0.0947, 0.5955], ["Lu", 0.7808, 0.8689, 0.557], ["O", 0.4309, 0.2573, 0.826], ["O", 0.7265, 0.9012, 0.6915], ["Lu", 0.6646, 0.5411, 0.6743], ["O", 0.9931, 0.1801, 0.868], ["Lu", 0.0763, 0.1237, 0.7115], ["Lu", 0.3571, 0.2928, 0.9158], ["O", 0.6447, 0.4985, 0.9537], ["O", 0.6191, 0.3345, 0.788], ["Lu", 0.6797, 0.8924, 0.8361], ["Lu", 0.275, 0.6576, 0.5591], ["Lu", 0.3929, 0.0535, 0.7025], ["O", 0.2328, 0.9252, 0.9348], ["O", 0.7885, 0.5656, 0.5444], ["O", 0.7479, 0.2411, 0.8843], ["O", 0.9957, 0.4601, 0.5216], ["O", 0.1216, 0.2388, 0.7622], ["Lu", 0.9576, 0.8666, 0.8079], ["Lu", 0.8911, 0.6108, 0.858], ["Lu", 0.1421, 0.4112, 0.5606], ["Lu", 0.9574, 0.6222, 0.5639], ["O", 0.6504, 0.772, 0.5158], ["O", 0.2428, 0.0627, 0.5742], ["Lu", 0.4165, 0.8468, 0.9194], ["Lu", 0.9539, 0.3723, 0.6531], ["O", 0.4877, 0.5409, 0.7867], ["Lu", 0.1846, 0.2003, 0.6209], ["Lu", 0.824, 0.1292, 0.8358], ["O", 0.2277, 0.011, 0.7271], ["Lu", 0.8419, 0.3953, 0.5557], ["O", 0.5761, 0.5166, 0.616], ["O", 0.6932, 0.1728, 0.7264], ["O", 0.1173, 0.2804, 0.6772], ["O", 0.0755, 0.6346, 0.8692], ["O", 0.1076, 0.6567, 0.4961], ["Lu", 0.1264, 0.8433, 0.7186], ["Lu", 0.8169, 0.0282, 0.7257], ["Lu", 0.6264, 0.9444, 0.6314], ["O", 0.5557, 0.384, 0.6842], ["Lu", 0.6609, 0.0833, 0.9169], ["O", 0.83, 0.6763, 0.9174], ["Lu", 0.6635, 0.6351, 0.909], ["O", 0.5193, 0.2036, 0.9], ["Lu", 0.6175, 0.6151, 0.561], ["O", 0.5254, 0.65, 0.7003], ["O", 0.6429, 0.9876, 0.5586], ["Lu", 0.6702, 0.2515, 0.6631], ["O", 0.4026, 0.8754, 0.986], ["O", 0.5347, 0.4931, 0.5185], ["O", 0.0727, 0.0473, 0.6345], ["O", 0.465, 0.4432, 0.8874], ["O", 0.0227, 0.2757, 0.5943], ["O", 0.8563, 0.8767, 0.4927], ["O", 0.5242, 0.7035, 0.9508], ["O", 0.3275, 0.1294, 0.6502], ["O", 0.1641, 0.6232, 0.7329], ["Lu", 0.4609, 0.51, 0.9523], ["Lu", 0.1405, 0.0635, 0.8823], ["Lu", 0.4348, 0.0779, 0.8589], ["O", 0.2934, 0.3461, 0.5997], ["O", 0.2752, 0.765, 0.689], ["O", 0.7991, 0.656, 0.6824], ["O", 0.077, 0.9835, 0.519], ["O", 0.7564, 0.9479, 0.9563], ["O", 0.7918, 0.997, 0.8789], ["Lu", 0.9112, 0.1263, 0.6193], ["O", 0.9888, 0.9664, 0.7313], ["O", 0.6634, 0.7825, 0.7813], ["Lu", 0.5968, 0.3281, 0.86], ["O", 0.9434, 0.6907, 0.7873], ["O", 0.3628, 0.8969, 0.851], ["Lu", 0.2406, 0.0687, 0.5102], ["O", 0.1202, 0.576, 0.5898], ["O", 0.6288, 0.1294, 0.983], ["Lu", 0.4047, 0.3692, 0.5375], ["O", 0.4252, 0.2192, 0.732], ["O", 0.9004, 0.1596, 0.6837], ["O", 0.8192, 0.9764, 0.6137], ["O", 0.1196, 0.6115, 0.9685], ["Lu", 0.1537, 0.638, 0.6554], ["O", 0.2188, 0.0761, 0.8235], ["O", 0.0456, 0.9033, 0.8694], ["O", 0.8199, 0.9858, 0.7918], ["O", 0.3335, 0.4737, 0.7011], ["O", 0.6291, 0.0891, 0.8293], ["Lu", 0.2949, 0.2017, 0.7829], ["O", 0.4234, 0.0467, 0.7794]]}, "structure_after_r2scan": {"lattice_angstrom": [[11.814, 0.0, 0.0], [0.0, 11.814, 0.0], [0.0, 0.0, 31.719]], "sites_fractional": [["Ga", 0.9866, 0.9515, 0.4726], ["Ga", 0.2634, 0.2997, 0.4589], ["Ga", 0.0319, 0.526, 0.4708], ["Ga", 0.2184, 0.7403, 0.4716], ["Ga", 0.5056, 0.0465, 0.4656], ["Ga", 0.7251, 0.2354, 0.4615], ["Ga", 0.5021, 0.4767, 0.4593], ["Ga", 0.7401, 0.7853, 0.4644], ["As", 0.1232, 0.3978, 0.4179], ["Sb", 0.3564, 0.1318, 0.4153], ["As", 0.1173, 0.8637, 0.4203], ["Sb", 0.3749, 0.6318, 0.424], ["As", 0.6309, 0.371, 0.4142], ["Sb", 0.8873, 0.1193, 0.4258], ["As", 0.6132, 0.8944, 0.4193], ["Sb", 0.864, 0.6244, 0.4267], ["Ga", 0.0086, 0.2495, 0.3747], ["Ga", 0.2321, 0.9917, 0.3722], ["Ga", 0.9993, 0.7397, 0.374], ["Ga", 0.2494, 0.5111, 0.3719], ["Ga", 0.5079, 0.249, 0.3708], ["Ga", 0.7464, 0.0067, 0.374], ["Ga", 0.5083, 0.7529, 0.3742], ["Ga", 0.745, 0.5032, 0.3721], ["As", 0.125, 0.125, 0.3259], ["Sb", 0.375, 0.375, 0.3259], ["As", 0.125, 0.625, 0.3259], ["Sb", 0.375, 0.875, 0.3259], ["As", 0.625, 0.125, 0.3259], ["Sb", 0.875, 0.375, 0.3259], ["As", 0.625, 0.625, 0.3259], ["Sb", 0.875, 0.875, 0.3259], ["Ga", 0.0087, 0.0, 0.2793], ["Ga", 0.2413, 0.25, 0.2793], ["Ga", 0.0087, 0.5, 0.2793], ["Ga", 0.2413, 0.75, 0.2793], ["Ga", 0.5087, 0.0, 0.2793], ["Ga", 0.7413, 0.25, 0.2793], ["Ga", 0.5087, 0.5, 0.2793], ["Ga", 0.7413, 0.75, 0.2793], ["As", 0.125, 0.375, 0.2328], ["Sb", 0.375, 0.125, 0.2328], ["As", 0.125, 0.875, 0.2328], ["Sb", 0.375, 0.625, 0.2328], ["As", 0.625, 0.375, 0.2328], ["Sb", 0.875, 0.125, 0.2328], ["As", 0.625, 0.875, 0.2328], ["Sb", 0.875, 0.625, 0.2328], ["Ga", 0.0087, 0.25, 0.1862], ["Ga", 0.2413, 0.0, 0.1862], ["Ga", 0.0087, 0.75, 0.1862], ["Ga", 0.2413, 0.5, 0.1862], ["Ga", 0.5087, 0.25, 0.1862], ["Ga", 0.7413, 0.0, 0.1862], ["Ga", 0.5087, 0.75, 0.1862], ["Ga", 0.7413, 0.5, 0.1862], ["As", 0.125, 0.125, 0.1397], ["Sb", 0.375, 0.375, 0.1397], ["As", 0.125, 0.625, 0.1397], ["Sb", 0.375, 0.875, 0.1397], ["As", 0.625, 0.125, 0.1397], ["Sb", 0.875, 0.375, 0.1397], ["As", 0.625, 0.625, 0.1397], ["Sb", 0.875, 0.875, 0.1397], ["Ga", 0.0146, 0.9965, 0.0896], ["Ga", 0.2419, 0.2463, 0.0911], ["Ga", 0.9973, 0.512, 0.0918], ["Ga", 0.2465, 0.7424, 0.093], ["Ga", 0.5002, 0.0065, 0.0929], ["Ga", 0.7554, 0.2385, 0.093], ["Ga", 0.5124, 0.4943, 0.0932], ["Ga", 0.7483, 0.7442, 0.0932], ["As", 0.1213, 0.3892, 0.0487], ["Sb", 0.3621, 0.116, 0.0402], ["As", 0.1296, 0.8551, 0.0451], ["Sb", 0.3799, 0.6153, 0.0433], ["As", 0.6302, 0.3615, 0.0524], ["Sb", 0.8929, 0.1301, 0.0392], ["As", 0.6327, 0.8812, 0.0544], ["Sb", 0.8615, 0.6211, 0.0369], ["Ga", 0.986, 0.3157, 0.9974], ["Ga", 0.2754, 0.9367, 0.9968], ["Ga", 0.0257, 0.7251, 0.9938], ["Ga", 0.2132, 0.5145, 0.9971], ["Ga", 0.5255, 0.2371, 0.0047], ["Ga", 0.724, 0.0148, 0.0058], ["Ga", 0.5163, 0.7675, 0.0084], ["Ga", 0.7316, 0.4599, 0.996], ["O", 0.226, 0.2542, 0.5141], ["O", 0.4493, 0.3426, 0.9733], ["O", 0.0498, 0.329, 0.944], ["O", 0.2674, 0.4506, 0.9468], ["O", 0.7948, 0.3895, 0.6859], ["Lu", 0.1188, 0.4838, 0.9046], ["Lu", 0.4895, 0.8531, 0.5363], ["O", 0.505, 0.2259, 0.5601], ["O", 0.1248, 0.8215, 0.7823], ["Lu", 0.2828, 0.9015, 0.7992], ["O", 0.4049, 0.3546, 0.4711], ["O", 0.2568, 0.5665, 0.8318], ["O", 0.0386, 0.4743, 0.776], ["Lu", 0.1458, 0.7899, 0.9027], ["O", 0.2718, 0.1273, 0.9097], ["O", 0.9086, 0.4921, 0.6074], ["Lu", 0.4558, 0.3738, 0.741], ["O", 0.0133, 0.8203, 0.9486], ["Lu", 0.6332, 0.5999, 0.8004], ["O", 0.8649, 0.2629, 0.7934], ["O", 0.0333, 0.5055, 0.6858], ["O", 0.9574, 0.4408, 0.8702], ["O", 0.2217, 0.7914, 0.6091], ["Lu", 0.8894, 0.3178, 0.9101], ["O", 0.188, 0.3496, 0.8639], ["Lu", 0.3917, 0.6792, 0.8433], ["O", 0.5705, 0.7146, 0.8564], ["Lu", 0.1143, 0.9181, 0.5878], ["Lu", 0.666, 0.1592, 0.5542], ["Lu", 0.753, 0.3421, 0.7536], ["Lu", 0.026, 0.3259, 0.8176], ["O", 0.4163, 0.0143, 0.5139], ["Lu", 0.8658, 0.7987, 0.6464], ["O", 0.2895, 0.3558, 0.7711], ["O", 0.9597, 0.7903, 0.5841], ["Lu", 0.6415, 0.7801, 0.7123], ["Lu", 0.8653, 0.8598, 0.9127], ["O", 0.7202, 0.532, 0.8536], ["O", 0.8468, 0.3698, 0.9748], ["O", 0.7649, 0.2771, 0.5151], ["O", 0.0229, 0.7562, 0.6783], ["O", 0.5261, 0.9479, 0.8887], ["O", 0.8215, 0.7919, 0.8459], ["O", 0.3005, 0.794, 0.5166], ["O", 0.5995, 0.1172, 0.6265], ["Lu", 0.5538, 0.1419, 0.7757], ["O", 0.2904, 0.4924, 0.5365], ["O", 0.3548, 0.6584, 0.9109], ["O", 0.5217, 0.8939, 0.6812], ["Lu", 0.4136, 0.4512, 0.6404], ["O", 0.754, 0.5232, 0.757], ["Lu", 0.9106, 0.589, 0.731], ["O", 0.7889, 0.2538, 0.603], ["Lu", 0.1633, 0.4161, 0.7269], ["O", 0.3277, 0.6066, 0.6345], ["O", 0.4653, 0.9154, 0.5996], ["O", 0.711, 0.7689, 0.6059], ["Lu", 0.1245, 0.6351, 0.7955], ["O", 0.3658, 0.7513, 0.7825], ["Lu", 0.3697, 0.6434, 0.7308], ["Lu", 0.4046, 0.7769, 0.639], ["O", 0.4608, 0.7022, 0.5725], ["O", 0.6228, 0.1317, 0.4841], ["Lu", 0.332, 0.4095, 0.8319], ["Lu", 0.4256, 0.089, 0.5932], ["Lu", 0.7888, 0.8615, 0.5536], ["O", 0.4153, 0.2267, 0.8246], ["O", 0.7559, 0.9085, 0.6852], ["Lu", 0.6702, 0.5295, 0.6686], ["O", 0.975, 0.188, 0.8673], ["Lu", 0.0659, 0.1285, 0.7144], ["Lu", 0.3416, 0.2858, 0.9247], ["O", 0.6368, 0.4944, 0.9516], ["O", 0.5986, 0.3241, 0.7874], ["Lu", 0.6651, 0.8803, 0.8342], ["Lu", 0.2822, 0.6551, 0.5633], ["Lu", 0.3878, 0.0115, 0.7048], ["O", 0.2466, 0.8988, 0.9414], ["O", 0.7977, 0.568, 0.5418], ["O", 0.7364, 0.2353, 0.8893], ["O", 0.0031, 0.4491, 0.5221], ["O", 0.1052, 0.23, 0.7669], ["Lu", 0.9485, 0.8687, 0.8046], ["Lu", 0.889, 0.6148, 0.8542], ["Lu", 0.1531, 0.3967, 0.5599], ["Lu", 0.9704, 0.6177, 0.5611], ["O", 0.6527, 0.7652, 0.5141], ["O", 0.2425, 0.0637, 0.5756], ["Lu", 0.4196, 0.8277, 0.9236], ["Lu", 0.956, 0.3737, 0.6521], ["O", 0.467, 0.5335, 0.7831], ["Lu", 0.1993, 0.1937, 0.6274], ["Lu", 0.8103, 0.1285, 0.8376], ["O", 0.2181, 0.0261, 0.732], ["Lu", 0.8442, 0.3961, 0.5543], ["O", 0.5821, 0.5022, 0.6112], ["O", 0.6856, 0.1702, 0.726], ["O", 0.1213, 0.2802, 0.6806], ["O", 0.0688, 0.6468, 0.8686], ["O", 0.105, 0.6487, 0.4982], ["Lu", 0.1285, 0.8601, 0.7168], ["Lu", 0.8146, 0.0346, 0.7259], ["Lu", 0.639, 0.9431, 0.6277], ["O", 0.5616, 0.379, 0.6839], ["Lu", 0.6455, 0.0712, 0.9163], ["O", 0.8309, 0.6788, 0.9155], ["Lu", 0.6667, 0.631, 0.909], ["O", 0.4957, 0.1891, 0.9046], ["Lu", 0.6248, 0.6118, 0.5581], ["O", 0.5307, 0.6459, 0.691], ["O", 0.6462, 0.9753, 0.5555], ["Lu", 0.6801, 0.2461, 0.6623], ["O", 0.4214, 0.8803, 0.9889], ["O", 0.546, 0.4927, 0.5153], ["O", 0.0786, 0.0404, 0.6393], ["O", 0.4498, 0.4201, 0.8853], ["O", 0.0405, 0.2713, 0.5975], ["O", 0.8614, 0.8683, 0.4905], ["O", 0.5464, 0.7104, 0.9543], ["O", 0.3438, 0.1057, 0.6518], ["O", 0.189, 0.6157, 0.7306], ["Lu", 0.4461, 0.5211, 0.9456], ["Lu", 0.1189, 0.0805, 0.8804], ["Lu", 0.4029, 0.0741, 0.8652], ["O", 0.3042, 0.3362, 0.6025], ["O", 0.2989, 0.8099, 0.6948], ["O", 0.7852, 0.6705, 0.6878], ["O", 0.0783, 0.9806, 0.5199], ["O", 0.7493, 0.9454, 0.9555], ["O", 0.7747, 0.9895, 0.8771], ["Lu", 0.9226, 0.1253, 0.6182], ["O", 0.9833, 0.9719, 0.7369], ["O", 0.6483, 0.7727, 0.7767], ["Lu", 0.58, 0.2972, 0.8602], ["O", 0.9423, 0.6872, 0.7865], ["O", 0.3081, 0.8404, 0.8613], ["Lu", 0.238, 0.0715, 0.5114], ["O", 0.1251, 0.5651, 0.5922], ["O", 0.6247, 0.1271, 0.9829], ["Lu", 0.4215, 0.3707, 0.5373], ["O", 0.4218, 0.1908, 0.7316], ["O", 0.8953, 0.1619, 0.6824], ["O", 0.8333, 0.9758, 0.6065], ["O", 0.1144, 0.6104, 0.9674], ["Lu", 0.15, 0.6361, 0.6555], ["O", 0.2283, 0.0625, 0.8292], ["O", 0.0341, 0.9153, 0.8678], ["O", 0.7973, 0.985, 0.7906], ["O", 0.3382, 0.4602, 0.7006], ["O", 0.6208, 0.1117, 0.8353], ["Lu", 0.2807, 0.1724, 0.7779], ["O", 0.4245, 0.0085, 0.78]]}, "definitions": "The barrier for holes is the channel's valence edge less the insulator's, and that for electrons is the insulator's conduction edge less the channel's. By our own rule, the glass's valence edge passes over one filled level for every 20 anions, which in oxides usually puts it 0.2 to 0.7 eV under the highest, and with nitrogen can put it further. Its conduction edge passes over up to as many empty levels that are spread over fewer than ten atoms.", "run_times": ["r²SCAN and HSE06 on the channel's crystal in our DFT code (8 atoms): 91 s on 16 vCPUs (AMD EPYC).", "melt, quench and vibrations of the glass with PET-MAD, 6 runs (100 atoms): 776 to 1,995 s each on 4 vCPUs (AMD EPYC, Intel Xeon).", "r²SCAN relaxation of the glass in our DFT code, 6 runs (100 atoms): 135 to 831 s each on 16 vCPUs (AMD EPYC).", "levels of the glass in our DFT code, once with HSE06 and twice with dielectric-dependent PBE0, 6 runs (100 atoms): 531 to 915 s each on 16 vCPUs (AMD EPYC, Intel Xeon).", "melt and quench of the insulator on the channel with PET-MAD, 10 runs (240 atoms): 574 to 1,626 s each on 16 vCPUs (AMD EPYC, Intel Xeon).", "r²SCAN relaxation of the stack in our DFT code, 10 runs (240 atoms): 296 to 1,118 s each on 16 vCPUs (AMD EPYC, Intel Xeon)."]}